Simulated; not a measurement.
{"formula": "La4PtSn8", "space_group": "Pmm2", "property": "plasma frequency and Fermi velocity", "method": {"name": "r²SCAN", "program": "The DFT code and BoltzTraP2 26.3.1", "known_error": "In our tests on 28 metals, its plasma frequencies missed the measured ones by 13% in the median and were mostly too high, most of all in the magnets Fe and FeSn, at 1.7 and 2.6 times the measured."}, "notes": ["BoltzTraP2 interpolated the bands from 1740 irreducible k-points. The sums over the Fermi surface are at 300 K, without spin–orbit coupling. The plasma frequency is Drude's, unscreened. All electrons are taken to have one mean free path λ, which isn't calculated. Correlations that make electrons heavier are left out."], "values": {"plasma_frequency_eV": 3.31, "rms_fermi_velocity_1e5_m_per_s": 5.85, "resistivity_times_mean_free_path_1e-16_ohm_m2": 27.8, "lowest_plasma_frequency_eV": 1.37, "highest_plasma_frequency_eV": 4.24, "resistivity_times_mean_free_path_along_best_axis_1e-16_ohm_m2": 17.6, "resistivity_times_mean_free_path_along_worst_axis_1e-16_ohm_m2": 118}, "structure": {"cell": {"a": 4.501, "b": 4.572, "c": 18.126}, "sites": [["La", "1a", 0, 0, 0], ["La", "1b", 0, 0.5, 0.4939], ["La", "1c", 0.5, 0, 0.2069], ["La", "1d", 0.5, 0.5, 0.7092], ["Pt", "1a", 0, 0, 0.7853], ["Sn", "1a", 0, 0, 0.3542], ["Sn", "1a", 0, 0, 0.641], ["Sn", "1b", 0, 0.5, 0.1589], ["Sn", "1b", 0, 0.5, 0.8649], ["Sn", "1c", 0.5, 0, 0.5404], ["Sn", "1c", 0.5, 0, 0.8652], ["Sn", "1d", 0.5, 0.5, 0.0546], ["Sn", "1d", 0.5, 0.5, 0.3465]], "relaxed_in": "r²SCAN", "starting_structure": "a calculated one from the Alexandria database"}, "ground_state": {"method": "r²SCAN", "program": "dft", "energy_above_hull_meV_per_atom": 22, "magnetic_order": "none"}, "notes_on_the_results": {"notes": ["The plasma frequency is 4.24 eV along a, 3.62 along b and 1.37 along c, with a root mean square of 3.31. On their own k-mesh, these sums have 0.35 states per eV and atom at the Fermi level.", "The resistivity times λ is 17.6 × 10⁻¹⁶ Ω m² along a, 23.4 along b and 118 along c, with a harmonic mean of 27.8."]}, "run_times": {"this_property": ["r²SCAN single point with band energies, 9 runs (13 atoms, 140 k-points): from 24 s (bands at 52 k-points) to 3.2 min (bands at 1,740 k-points) on 16 vCPUs (AMD EPYC), summing to 12 min.", "BoltzTraP2, band interpolation and Boltzmann transport, 5 runs (13 atoms, 8 bands): from 3 s (52 irreducible k-points) to 18 s (1,740 irreducible k-points) on 4 vCPUs (AMD EPYC), summing to 34 s.", "Together these used 3.3 vCPU-hours."]}}